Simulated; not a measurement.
{"formula": "Rb2LaCeS4", "space_group": "P2/m", "property": "effective masses", "method": {"name": "r²SCAN+rVV10 without spin–orbit coupling or phonons, as the bare bands' conductivity masses, averaged over each edge's carriers at 300 K", "program": "The DFT code and BoltzTraP2 26.3.1", "known_error": "We have no test on magnets or on bands as narrow as its holes', whose masses depend strongly on the functional, and whose real carriers often hop as small polarons."}, "notes": ["A carrier's mass is the harmonic mean over directions.", "The distance to the next band is the least at one k-point, among the states within 0.1 eV of the edge.", "A density-of-states mass is that of one band with both spins which would hold as many carriers.", "The moments are held in their order, which a real crystal may have lost at 300 K. Another order, even of nearly the same energy, can halve or double a heavy mass.", "Values are capped at 50 mₑ. A heavier mass is only rough, and the interpolation's noise can make it far too light.", "Coordinates of k are in the reciprocal axes of the conventional cell.", "The remaining notes are on the crystal's structure and ground state.", "r²SCAN leaves the 4f electron of trivalent Ce at the Fermi level, which can make an insulator a metal. A partly filled 4f shell has several states in r²SCAN, and a calculation can end in one that is up to 0.1 eV per atom above the lowest.", "r²SCAN+rVV10 can choose the wrong magnetic order, or give one to a crystal that really has none."], "caution": "Some of these results are doubtful; see the notes after them.", "values": {"electron_mass_mₑ": 2.4, "electron_masses_by_direction_mₑ": {"at 3° from the normal to the ab plane": 2.0, "along b": 2.3, "at 3° from a": 3.2}, "electron_density_of_states_mass_mₑ": 1.9, "effective_density_of_conduction_states_at_300_K_per_cm3": 6.6e+19, "conduction_bottom_at": "zone-boundary point k = (0.5, 0.5, −0.5)", "distance_to_the_next_conduction_band_of_its_spin_eV": 0.02, "distance_to_the_conduction_bottom_of_the_other_spin_eV": 0.07, "hole_mass_mₑ": "over 50", "hole_masses_by_direction_mₑ": {"along b": 24, "at 6° from the normal to the ab plane": "over 50", "at 6° from a": "over 50"}, "hole_density_of_states_mass_mₑ": 15, "effective_density_of_valence_states_at_300_K_per_cm3": 1.5e+21, "valence_top_at": "zone-boundary point k = (0.5, 0.5, −0.5)", "distance_to_the_next_valence_band_of_its_spin_eV": 2.0, "distance_to_the_valence_top_of_the_other_spin_eV": 2.03}, "structure": {"cell": {"a": 7.394, "b": 4.271, "c": 7.984, "beta": 108}, "sites": [["Rb", "1a", 0, 0, 0], ["Rb", "1e", 0.5, 0.5, 0], ["La", "1f", 0, 0.5, 0.5], ["Ce", "1g", 0.5, 0, 0.5], ["S", "2m", 0.236, 0, 0.7006], ["S", "2n", 0.2692, 0.5, 0.3003]], "relaxed_in": "r²SCAN+rVV10", "starting_structure": "a calculated one from the Alexandria database"}, "ground_state": {"method": "r²SCAN+rVV10", "program": "dft", "energy_above_hull_meV_per_atom": 0, "magnetic_order": "ferromagnetic", "kind_of_order_is_decided_in_this_method": false}, "notes_on_the_results": {"notes": ["Holes, whose edge lies at the zone-boundary point k = (0.5, 0.5, −0.5): 24.0 mₑ along b, 1500 at 6° from the normal to the ab plane and 2100 at 6° from a, with a harmonic mean of 70. Their density-of-states mass, that of one band with both spins which would hold as many carriers as all their valleys do, is 15.4 mₑ. At the edge's own wavevector, the next band of its spin lies 2.24 eV lower. Among the states within 0.1 eV of the edge, that vertical distance falls to about 2.00 eV. The other spin's edge lies about 2.03 eV lower.", "The gap of these bands, 0.86 eV, is well under HSE06's, 3.02, so their edges may be other states than the real ones, or have other shapes.", "The conduction band may be cerium's 4f, which r²SCAN misplaces.", "The remaining notes are on the crystal's structure and ground state.", "The magnetic order is undecided, since the lowest states are too close to rank with confidence.", "Beside the open 4f shell of trivalent Ce, the gap in r²SCAN+rVV10 usually opens at the 4f levels, and one of this size was typically a third of HSE06's in our tests."]}, "run_times": {"this_property": ["r²SCAN+rVV10 single point with band energies, 5 runs (8 atoms, 160 k-points, spin-polarised): from 33 s (bands at 256 k-points) to 1.8 min (bands at 290 k-points) on 16 vCPUs, summing to 6.5 min.", "BoltzTraP2, band interpolation and Boltzmann transport (8 atoms, 8 bands, 586 irreducible k-points): 10 s on 4 vCPUs (Intel Xeon).", "Together these used 1.7 vCPU-hours."]}}